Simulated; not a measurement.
{"formula": "Ba2FeCmO6", "space_group": "Fm-3m", "property": "band gap", "method": {"name": "HSE06, without phonons or spin–orbit coupling", "program": "dft"}, "notes": ["HSE06 exaggerates a metal's splitting of the spins, and can make a half-metal of one that really has no such gap, or no moments.", "The calculation keeps the crystal's symmetry, so it could miss a gap that needs orbitals or charges to order, or atoms to pair.", "The remaining notes are on the crystal's structure and ground state.", "Nearly all the compounds of Cm from which the hull is built are copies of like elements' compounds, so a missing competing phase is likelier than usual.", "r²SCAN+U can choose the wrong magnetic order, or give one to a crystal that really has none."], "caution": "Some of these results are doubtful; see the notes after them.", "values": {"band_gap_eV": 0.0, "gap_of_one_spin_eV": 3.53, "sizes_of_the_largest_moments_within_atomic_spheres_μB": {"Cm": 5.78, "Fe": 3.66}}, "structure": {"cell": {"a": 8.319}, "sites": [["Ba", "8c", 0.25, 0.25, 0.25], ["Fe", "4a", 0, 0, 0], ["Cm", "4b", 0.5, 0.5, 0.5], ["O", "24e", 0.2375, 0, 0]], "relaxed_in": "r²SCAN+U (U = 2.5 eV on Fe)", "starting_structure": "a guess, made by putting other elements into another crystal's structure, with its cell estimated from like compounds, by learned potentials and a fit to DFT's volumes"}, "ground_state": {"method": "r²SCAN+U", "program": "dft", "energy_above_hull_meV_per_atom": 0, "band_gap_eV": 0.0, "band_gap_with_spin_orbit_eV": 0.0, "magnetic_order": "ferromagnetic"}, "notes_on_the_results": {"notes": ["The valence and conduction bands overlap, by at least 0.58 eV.", "It is a half-metal in HSE06: the minority spin has a gap of 3.53 eV, with the Fermi level about 1.5 eV above the gap's lower edge.", "In r²SCAN+U it is a half-metal too.", "The remaining notes are on the crystal's structure and ground state.", "The crystal comes out as a metal with its U, which suits insulators: a U favours moments, and an order of charges or orbitals that would open a gap can be missed."], "on_the_method": {"known_error": "In our tests HSE06 and r²SCAN disagreed on which magnets are half-metals, as on Co₂MnSi and Co₂FeSi, and we have no test of one spin's gap against measurement."}}, "run_times": {"this_property": ["HSE06 single point with band energies, 4 runs (10 atoms, 5×5×5 k-mesh, bands at 5 k-points, spin-polarised): 2.3 to 3.3 min each on 16 vCPUs (Intel Xeon), summing to 12 min.", "PBEsol+U single point, 7 runs (10 atoms, 16 k-points, spin-polarised): 3 to 8 s each on 4 vCPUs (Intel Xeon), summing to 43 s.", "PBEsol+U search for the lowest filling of the orbitals (10 atoms, 16 k-points, spin-polarised, light settings): 46 s on 4 vCPUs (Intel Xeon).", "Together these used 3.2 vCPU-hours."]}}